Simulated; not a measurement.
{"formula": "AgRuO4F", "space_group": "C2/m", "property": "relaxed structure and formation energy", "method": {"name": "r²SCAN", "program": "dft", "known_error": "On oxides and halides in our tests, it missed measured formation enthalpies by 0.07 eV per atom and volumes by 1% on average. Its competing phases and elements may have used any of our builds. Put on one zero, their energies agreed within 0.13 meV per atom in nine of ten, but about one magnetic run in fifty ended in another state."}, "notes": ["A learned potential took the relaxation's first steps, and DFT finished it. No distortion of lower symmetry was looked for, except any that an order of spins or orbitals brings, so the crystal may be unstable against one.", "The hull is built from a list of measured and predicted phases of these elements, in the same method. Most of those were relaxed by a learned potential and then loosely by DFT, which in a few left the potential's cell as it was.", "In our tests the cohesive energies of 22 transition metals missed by 0.4 eV per atom on average, and a compound carries its elements' errors in proportion.", "A label such as O1 counts that element's sites, in the structure's order.", "The formation energy is relative to fcc Ag, hcp Ru, O₂ molecules and F₂ molecules.", "Our list of phases has no other structure of this formula, so none was compared.", "r²SCAN puts Cu's and Ag's filled d levels too high, so such a compound's gap is typically 0.8 to 1.5 eV too narrow, and can close."], "caution": "Some of these results are doubtful; see the notes after them.", "structure": {"cell": {"a": 9.02, "b": 7.523, "c": 7.861, "beta": 117.78}, "sites": [["Ag", "4i", 0.2004, 0, 0.1666], ["Ru", "4i", 0.3632, 0, 0.7157], ["O", "4i", 0.3469, 0, 0.4899], ["O", "4i", 0.4252, 0, 0.1251], ["O", "8j", 0.2274, 0.3124, 0.2575], ["F", "4i", 0.0473, 0, 0.8528]], "relaxed_in": "r²SCAN", "before_relaxation": {"source": "a calculated one from the Alexandria database", "space_group": "C2/m", "cell": {"a": 9.206, "b": 7.74, "c": 8.135, "beta": 117.88}, "sites": [["Ag", "4i", 0.1983, 0, 0.1706], ["Ru", "4i", 0.3635, 0, 0.7082], ["O", "4i", 0.3429, 0, 0.4841], ["O", "4i", 0.4257, 0, 0.1367], ["O", "8j", 0.2258, 0.3153, 0.2615], ["F", "4i", 0.0528, 0, 0.8624]]}}, "values": {"formation_energy_eV_per_atom": -0.763, "energy_above_hull_meV_per_atom": 90, "cohesive_energy_eV_per_atom": 3.82, "band_gap_eV": 0.14, "gap_is_direct": false, "least_direct_gap_eV": 0.24, "density_g_per_cm3": 4.11, "volume_Å3_per_atom": 16.86, "magnetic_order": "none", "dimensions_of_bonding": 3, "is_polar": false, "nearest_neighbours_Å": {"Ru–O": 1.69, "Ag–F": 2.17}, "neighbours": {"Ag": "2 F at 2.17 and 2.19 Å and 4 O (1 at 2.20, 1 at 2.25 and 2 at 2.44 Å) [AgF₂O₄ octahedron, uneven bonds, angles 75 to 105°]", "Ru": "4 O (2 at 1.69, 1 at 1.71 and 1 at 1.73 Å) [RuO₄ tetrahedron, angles 106 to 113°]", "O1": "1 Ru at 1.71 Å and 1 Ag at 2.25 Å (Ru–O–Ag 153°)", "O2": "1 Ru at 1.73 Å and 1 Ag at 2.20 Å (Ru–O–Ag 133°)", "O3": "1 Ru at 1.69 Å and 1 Ag at 2.44 Å (Ru–O–Ag 149°)", "F": "2 Ag at 2.17 and 2.19 Å (100° apart)"}, "shortest_distances_of_other_pairs_Å": {"Ag–Ag": 3.33, "Ag–Ru": 3.6, "Ru–Ru": 3.97}, "lowest_mixture_of_other_formulas": [{"formula": "Ru2O5", "space_group": "C2/c", "share_of_atoms": 0.5, "formation_energy_eV_per_atom": -1.031, "structure_is_from": "Alexandria"}, {"formula": "AgF", "space_group": "P6_3/mmc", "share_of_atoms": 0.286, "formation_energy_eV_per_atom": -1.159, "structure_is_from": "our own calculations"}, {"formula": "O2", "space_group": "C2/m", "share_of_atoms": 0.214, "formation_energy_eV_per_atom": -0.028, "structure_is_from": "the Materials Project"}], "energy_above_that_mixture_meV_per_atom": 90}, "notes_on_the_results": {"notes": ["With a gap as narrow as this crystal's, r²SCAN can put the wrong valley lowest, as it does in Ge.", "Through its 4 O and 2 F, Ag shares an edge with 1 Ag, and corners with 4 Ru. Through its 4 O, Ru shares corners with 4 Ag.", "The AgF in the mixture lies 20 meV per atom below a measured form, which is in space group Fm-3m (COD 9008598).", "No lower state came from starting with parallel or opposed spins.", "The band gap is indirect, from a point near k = (0.53, 0, 0.01) to the zone-boundary point k = (1, 0, 0). The least direct gap lies at a point near k = (0.58, 0, 0). Here k is in the reciprocal axes of the conventional cell."]}, "run_times": {"relaxation_and_ground_state": ["The learned potential PET-MAD, first guess at the structure, which DFT may not use (14 atoms): 12 s on 4 vCPUs (Intel Xeon).", "r²SCAN single point, 10 runs (14 atoms): from 10 s (75 k-points, light settings) to 29 s (75 k-points, spin-polarised, light settings) on 4 vCPUs (AMD EPYC), summing to 2.9 min.", "r²SCAN single point, 8 runs: from 13 s (14 atoms, 256 k-points) to 20 s (28 atoms, 48 k-points, spin-polarised, light settings) on 16 vCPUs (AMD EPYC), summing to 2.1 min.", "r²SCAN relaxation (14 atoms, 80 k-points, 8 steps): 14 s on 16 vCPUs (AMD EPYC).", "r²SCAN single point with band energies, 3 runs (14 atoms, 100 k-points): from 8 s (bands at 52 k-points) to 13 s (bands at 170 k-points) on 16 vCPUs (AMD EPYC), summing to 31 s.", "Together these used 59 vCPU-minutes."]}}